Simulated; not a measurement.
{"formula": "Ag2HgSnTe3S", "space_group": "Cm", "property": "point defect", "of": {"defect": "F on Te's site", "site": ["Te", "2a", 0.6351, 0, 0.1879]}, "method": {"name": "HSE06 supercell at one k-point, with the atoms held where r²SCAN+rVV10 left them after a search in PBEsol, and corrected for its size", "program": "VASP 6.6.1, with our DFT code for the band gap and the permittivities, and pydefect 0.10.1 for the correction"}, "notes": ["Only the nearest neighbours are listed, so longer bonds may be left out.", "A shallow level's depth isn't the hybrid's own, since the model takes its mass and permittivity from the study in r²SCAN.", "The remaining notes are on the crystal's structure and ground state.", "The ground state's two gaps alone don't show whether spin–orbit coupling has inverted the bands.", "r²SCAN+rVV10 puts Cu's and Ag's filled d levels too high, so such a compound's gap is typically 0.6 to 1.1 eV too narrow, and can close."], "caution": "Some of these results are doubtful; see the notes after them.", "structure": {"cell": {"a": 8.739, "b": 8.94, "c": 7.628, "beta": 124.69}, "sites": [["Ag", "4b", 0, 0.219, 0], ["Hg", "2a", 0.5279, 0, 0.4713], ["Sn", "2a", 0.0243, 0, 0.4622], ["Te", "2a", 0.6351, 0, 0.1879], ["Te", "4b", 0.1214, 0.2446, 0.7298], ["S", "2a", 0.1451, 0, 0.2423]], "relaxed_in": "r²SCAN+rVV10", "starting_structure": "a calculated one from the Open Quantum Materials Database"}, "values": {"host_band_gap_eV": 0.55, "stable_charges": [1, 0], "transition_levels": [{"charges": "+1/0", "above_valence_band_eV": 0.55, "below_conduction_band_eV": 0.0, "kind": "shallow donor"}]}, "ground_state": {"method": "r²SCAN+rVV10", "program": "our DFT code", "energy_above_hull_meV_per_atom": 46, "magnetic_order": "none"}, "notes_on_the_results": {"notes": ["Charges from +1 to −1 were calculated, in a supercell of 48 atoms whose images lie 11.8 Å apart. There, at one mean-value k-point, away from Γ, VASP relaxed twelve defect structures with PBEsol, and then, with r²SCAN+rVV10, the best at each charge that the defect held. A relaxation stops, often at its first step in the second functional, once it is predicted to gain under 4 meV more in the first or 8 meV in the second, and that gain is counted. One that runs out of steps may have up to 50 meV left. The size correction (after Kumagai and Oba) uses a static permittivity of 12.9 to 16.4 by axis, from our DFT code's perturbation theory with r²SCAN. That functional gives this crystal a direct gap of only 0.28 eV, so the permittivity is a rough one, from a coarse k-mesh that avoids the points of high symmetry. Of two sites it is on the one that is lowest at a charge of +1, by 0.05 eV in PBEsol. Its other charges were started only there, and on another site its levels may differ.", "VASP then ran HSE06 on three of the defect's structures and on the perfect cell, with the atoms held. Those are the states that were stable in r²SCAN or might become so, and the hybrid hasn't tested any other charge. The valence-band top is the perfect cell's highest level, moved by r²SCAN's step from its k-point to the true top, and the gap of 0.6 eV is HSE06's by our DFT code. These values leave out spin–orbit coupling, which narrows the ground state's gap by 0.10 eV.", "As the Fermi level rises through the gap, the defect's charge goes from +1 to 0. (+1/0) is shallow: no deeper state of its electron was found, and a hydrogen-like model with a calculated band mass of 0.12 free-electron masses binds it by under 0.01 eV. No negative state was found to be stable in the gap (though the crossing (+1/−1) lies only 0.30 eV inside the conduction band).", "Counting from the valence-band top, the study from r²SCAN+rVV10's energies, in the same gap, has (+1/0) shallow, under 0.01 eV from the conduction-band bottom by a hydrogen-like model.", "At a charge of +1, it has 1 Sn at 1.96 Å, where Te had 2 Ag at 2.80 Å, 1 Hg at 2.80 Å and 1 Sn at 2.80 Å (of which 2 Ag are now 3.75 to 3.92 Å away and 1 Hg is now 4.28 Å away), and lies 1.1 Å off the site, and one Hg atom has moved 0.8 Å away from the defect's site.", "In HSE06 some of the charge is in a band at a charge of 0, so that state is left out.", "These further numbers aren't settled. A state at a charge of 0 isn't counted, since some of the charge is in a band. If it is counted, then by HSE06's own states, at +1, 0 and −1, (+1/0) lies 0.48 eV inside the conduction band. The energy of so spread an electron depends on the cell. At its one k-point, the perfect crystal's lowest empty level lies 0.59 eV above the conduction-band bottom, and the electron gains up to 0.09 eV by exchange with itself."], "on_the_method": {"known_error": "Twenty donors' levels were 0.13 eV from measured ones on average, but the eight deeper than 0.1 eV were 0.3 off and the worst 1.2."}}, "run_times": {"this_property": ["Our DFT code, r²SCAN single point, 2 runs (8 atoms): 10 s (36 k-points) and 34 s (144 k-points) on 4 vCPUs (Intel Xeon).", "Our DFT code, r²SCAN single point with band energies (8 atoms, 100 k-points, bands at 147 k-points): 38 s on 16 vCPUs (Intel Xeon).", "Our DFT code, r²SCAN single point with band energies, 3 runs (8 atoms, 100 k-points): from 17 s (bands at 15 k-points) to 20 s (bands at 20 k-points) on 4 vCPUs, summing to 56 s.", "Our DFT code, HSE06 single point with band energies, 2 runs (8 atoms, 75 k-points): 3.3 min (bands at 5 k-points) and 3.8 min (bands at 4 k-points) on 16 vCPUs (AMD EPYC).", "Our DFT code, HSE06 single point (8 atoms, 75 k-points): 2.4 min on 16 vCPUs (AMD EPYC).", "Our DFT code, r²SCAN single point with band energies (8 atoms, 75 k-points, bands at 4 k-points): 21 s on 4 vCPUs (AMD EPYC).", "Our DFT code, r²SCAN DFPT permittivity and Born charges with their ground state (8 atoms, 32 k-points): 2.2 min on 16 vCPUs (AMD EPYC).", "Our DFT code, r²SCAN DFPT Γ-point phonons with their ground state (8 atoms, 32 k-points): 12 min on 16 vCPUs (AMD EPYC).", "pydefect, finite-size charge corrections, 13 runs: 2 s each on 4 vCPUs, summing to 26 s.", "Its runs, timed or not, include those on the perfect crystal, and the semilocal search for the defect's structures."]}}